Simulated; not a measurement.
{"step": "CHC(C)O* → CCO* + CH*", "face": "Ir(100)", "about": "Part of a network of reactions for the thermal atomic layer deposition of Ir on itself. The slab was cut from the crystal at rev-vdW-DF2's lattice (a = 3.859 Å), and is 7.7 Å thick, with its lowest 60% of atoms held. In rev-vdW-DF2 its surface energy is 22% above that of the lowest face that was tried, (111). In rev-vdW-DF2's tests of this slab with Cl, CO and an adatom, a finer k-mesh than the energies' moved an energy of adsorption by up to 0.009 eV (0.5%), a wider cell (where the site was the same) by 0.02 eV (0.9%), and more held layers by 0.06 eV (3.3%), where the percentages are of those energies' mean size. This face is as it was cut. A real clean Ir(100) takes on a denser, nearly hexagonal top layer, which many adsorbates undo, and which wasn't calculated.", "method": "Plane-wave PAW DFT in our DFT code. rev-vdW-DF2 made the structures and vibrations, from starts that learned potentials proposed, and r²SCAN+rVV10, optB88-vdW and RPBE are single points on those structures. optB88-vdW is close kin to rev-vdW-DF2, so their agreement shows little, and RPBE has no dispersion, so it binds large fragments too weakly. A star marks what is adsorbed. Each fragment is alone in its cell on a clean face, where a film that grows is crowded and rough. Energies are electronic, with no zero-point energy unless they say so. The slab is Ir80, with its lowest 48 atoms held, in a cell of 1.19 nm² by 25 Å, with a dipole correction. Its k-mesh is 2×2 shifted for structures and 3×3 shifted for energies, which are extrapolated from a Gaussian smearing of 0.2 eV. Each energy had a search for lower electronic states. rev-vdW-DF2's also tested for a magnet, and the other methods have spin only where it found one. Wavenumbers are with the slab held still, so by the reduced mass the stretch of a bond to one of its atoms is too low, by up to about half where that atom is much the lighter. Reactants and products are each at their lowest found, and apart, from runs that aren't among those timed here. Atoms count as bonded within 1.22 times the sum of their covalent radii plus 0.1 Å, and hollows of different stacking aren't told apart.", "search": "The learned potential PET-MAD began 18 scans and 40 guesses with the bonds half made, and refined the lowest, which it also tried at 24 other places. Another learned potential climbed from 32 copies of the lowest tops. DFT tried 4 of the lowest paths, and a lower one may exist. Moves between sites and conformers are taken to be faster than the step. One calculator jumped between all these structures, which is the likely cause of any warning on its trajectory's energy.", "known_errors": ["Against 15 barriers of small molecules on Ru, Rh, Ir and NiAl, derived from measurements (three are those of functionals that match molecular beams, one of them RPBE), the mean absolute error was 0.41 eV (46% of the mean size) in rev-vdW-DF2, 0.50 (55%) in r²SCAN+rVV10, 0.35 (39%) in optB88-vdW and 0.16 (18%) in RPBE. On average rev-vdW-DF2 put the 7 from the gas 0.56 eV (77%) too low, the 5 splittings on the surface 0.29 eV (31%) too low and the 3 recombinations 0.28 eV (22%) too high. In rev-vdW-DF2, 29 differences between them of over 0.2 eV (0.87 on average) were 58% off, and 86% had the right sign. So rev-vdW-DF2 missed our pass mark (0.2 eV and 25%, with differences under 50% off and 85% right in sign). RPBE met it. Trends between faces are barely tested. No measured case had a halogen, a precursor or a large ligand, or was on Mo or a silicide.", "A random 162 steps were searched again on PET-MAD alone, about three times as hard and from another seed. In rev-vdW-DF2 its top was over 0.1 eV lower (about 14% of a typical barrier) in 24, and that much higher in 11. Only 10 of the lower ones were converged saddles that lead to the products, and those were at most 0.5 eV lower.", "As a test of the program alone, VASP made r²SCAN+rVV10 single points on the same structures for 1099 steps of smaller fragments without spin. Its barriers differed from our DFT code's by a mean 0.004 eV (0.6% of their mean size), and by at most 0.03."], "outcome": "The top is a saddle that was converged on DFT's forces, with a negative curvature along its mode. DFT relaxations from its two sides gave the structures before and after it. Those could stop at 0.05 eV/Å, so either may be a shelf and no true minimum.", "top_above_the_reactants_eV": {"rev-vdW-DF2": 0.78, "r²SCAN+rVV10": 0.82, "optB88-vdW": 0.75, "RPBE": 0.79, "range": "0.07 eV, 9% of their mean size (0.07 eV without RPBE)"}, "reaction_energy_eV": {"rev-vdW-DF2": -1.02, "r²SCAN+rVV10": -1.13, "optB88-vdW": -0.9, "RPBE": -0.99, "range": "0.23 eV, 23% of their mean size (0.23 eV without RPBE)", "signs": "agree"}, "rates": {"about": "By transition-state theory, at kT/h over the highest in free energy of the top and the two sides, with no tunnelling, diffusion or count of equivalent paths. Where two fragments meet, a constant is per site, and is to be multiplied by both coverages. The adsorbate's atoms vibrate harmonically on a rigid slab, with imaginary modes and those under 50 cm⁻¹ raised to that, which understates the entropy of what is loosely bound.", "°C": [200, 300, 400], "forward": {"rev-vdW-DF2_zero_point_change_to_the_top_eV": -0.08, "rev-vdW-DF2_prefactor_over_the_top_at_300_°C_per_s": "3.2e+13", "log10_rate_constant_per_s": {"rev-vdW-DF2": [5.9, 7.3, 8.3], "r²SCAN+rVV10": [5.5, 7.0, 8.0], "optB88-vdW": [6.3, 7.6, 8.5], "RPBE": [5.8, 7.2, 8.2], "range": [0.8, 0.6, 0.5], "range_without_RPBE": [0.8, 0.6, 0.5]}}, "backward": {"rev-vdW-DF2_zero_point_change_to_the_top_eV": -0.01, "rev-vdW-DF2_prefactor_over_the_top_at_300_°C_per_s": "2.9e+12", "log10_rate_constant_per_s": {"rev-vdW-DF2": [-6.6, -3.2, -0.9], "r²SCAN+rVV10": [-8.2, -4.6, -2.0], "optB88-vdW": [-5.0, -1.9, 0.2], "RPBE": [-6.4, -3.1, -0.8], "range": [3.2, 2.7, 2.2], "range_without_RPBE": [3.2, 2.7, 2.2]}}}, "in_rev-vdW-DF2": {"apart": {"CHC(C)O*": "C to 2 Ir (×2)", "CH*": "C to 4 Ir", "CCO*": "C to 4 Ir"}, "along_the_path": {"before": {"eV_against_the_top_on_the_structures_mesh": -0.8, "parting_C2–C3_Å": 1.51, "bonded": "C to 2 Ir (×2)"}, "top": {"eV_against_the_top_on_the_structures_mesh": 0.0, "parting_C2–C3_Å": 2.17, "bonded": "C to 2 Ir (×2)"}, "after": {"eV_against_the_top_on_the_structures_mesh": -1.79, "parting_C2–C3_Å": 5.56, "bonded": "C to 4 Ir (×2)"}}, "at_the_top": {"bonds_to_the_slab_Å": {"C1–Ir(s)": [1.96, 1.96], "C3–Ir(s)": [1.97, 1.97]}, "own_bonds_Å": {"C1–C2": 1.39, "C3–H4": 1.1, "C2–O5": 1.17}, "bader_charge_e": -0.53, "bader_charges_e": {"C1": -0.22, "C2": 0.98, "C3": -0.38, "H4": 0.11, "O5": -1.03}, "work_function_eV": {"clean": 5.81, "with_it": 5.73}, "d_band_centre_of_the_bonded_atoms_when_clean_eV": -2.02, "largest_move_of_a_slab_atom_Å": 0.13, "wavenumbers_cm-1": "444i 51 93 253 292 430 451 478 611 643 792 800 1078 1922 2993", "structure_Å": "C1 0.00 0.00 1.43; C2 0.00 0.83 2.54; C3 0.00 2.70 1.46; H4 0.00 3.25 2.41; O5 0.00 1.01 3.70; Ir(s) -1.41 -0.31 0.11; Ir(s) 1.41 -0.31 0.11; Ir(s) -1.41 2.48 0.11; Ir(s) 1.41 2.48 0.11"}}, "run_times": ["a search for a fragment's poses with the learned potential PET-MAD (85 atoms): 652 s on 16 vCPUs (Intel Xeon).", "a search for a step's saddles with the learned potential PET-MAD (85 atoms): 1,390 s on 16 vCPUs (AMD EPYC).", "rev-vdW-DF2 search for a saddle and its ends in our DFT code, with the learned potential PET-MAD choosing the steps, 2 runs (85 atoms): 865 to 1,091 s each on 16 vCPUs (AMD EPYC, Intel Xeon).", "rev-vdW-DF2 relaxation of a slab in our DFT code (80 atoms): 58 s on 16 vCPUs (Intel Xeon).", "rev-vdW-DF2 single point on a slab in our DFT code, with a search for lower electronic states, 3 runs (80 to 85 atoms): 29 to 641 s each on 16 vCPUs (AMD EPYC, Intel Xeon).", "r²SCAN+rVV10 single point on a slab in our DFT code, with a search for lower electronic states, 2 runs (80 to 85 atoms): 193 to 279 s each on 16 vCPUs (AMD EPYC).", "optB88-vdW single point on a slab in our DFT code, with a search for lower electronic states, 2 runs (80 to 85 atoms): 49 to 129 s each on 16 vCPUs (AMD EPYC, Intel Xeon).", "RPBE single point on a slab in our DFT code, with a search for lower electronic states, 2 runs (80 to 85 atoms): 44 to 56 s each on 16 vCPUs (AMD EPYC).", "searches for saddles and their ends with a learned potential, and not DFT (85 atoms): 14 s on one shared H100.", "rev-vdW-DF2 force constants of an adsorbate by finite differences in our DFT code (85 atoms): 850 s on 16 vCPUs (AMD EPYC)."]}